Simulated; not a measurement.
{"formula": "Sr4Al6O12Te", "space_group": "I-43m", "property": "band gap", "method": {"name": "HSE06, without phonons or spin–orbit coupling, but for the values that name the coupling", "program": "dft", "known_error": "In our tests on 150 semiconductors to which it gave 1 to 4 eV, HSE06 missed the measured gap by 0.3 eV on average, and was up to about 1 eV too narrow in ionic ones."}, "notes": ["The change that spin–orbit coupling makes to the gap is from HSE06 made self-consistent with it.", "In our tests on 16 gaps under 4 eV, HSE06 with the coupling was 0.2 eV narrower than measured on average, and it can be 1 eV narrower in an ionic crystal."], "structure": {"cell": {"a": 9.393}, "sites": [["Sr", "8c", 0.2075, 0.2075, 0.2075], ["Al", "12d", 0.25, 0.5, 0], ["O", "24g", 0.1563, 0.1563, 0.465], ["Te", "2a", 0, 0, 0]], "relaxed_in": "r²SCAN", "starting_structure": "a calculated one from the Materials Project"}, "values": {"band_gap_eV": 3.76, "gap_type": "direct", "valence_top_at": "Γ", "conduction_bottom_at": "Γ", "least_direct_gap_eV": 3.76, "band_gap_with_spin_orbit_eV": 3.56, "least_direct_gap_with_spin_orbit_eV": 3.56}, "ground_state": {"method": "r²SCAN", "program": "dft", "energy_above_hull_meV_per_atom": 0, "band_gap_eV": 3.28, "band_gap_with_spin_orbit_eV": 3.1, "magnetic_order": "none"}, "notes_on_the_results": {"notes": ["The valence bands are as high at N, to within 0.01 eV."]}, "run_times": {"this_property": ["HSE06 single point with band energies (23 atoms, 3×3×3 k-mesh, bands at 1 k-point): 54 s on 16 vCPUs (Intel Xeon).", "HSE06 single point (23 atoms, 2×2×2 k-mesh): 20 s on 16 vCPUs (Intel Xeon).", "HSE06+SOC single point (23 atoms, 2×2×2 k-mesh): 3.2 min on 16 vCPUs (Intel Xeon).", "Together these used 71 vCPU-minutes."]}}